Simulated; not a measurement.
{"formula": "SnNS", "space_group": "P2_1/c", "property": "band gap", "method": {"name": "HSE06, without phonons or spin–orbit coupling, but for the values that name the coupling", "program": "dft", "known_error": "In our tests on 150 semiconductors to which it gave 1 to 4 eV, HSE06 missed the measured gap by 0.3 eV on average, and was up to about 1 eV too narrow in ionic ones."}, "notes": ["HSE06's band edges were sought on its k-mesh, at points where the ground state's bands lie at or near their edges, and where its own levels pointed to a narrower gap. So a place that symmetry doesn't fix is usually taken from those bands, and is only rough.", "The change that spin–orbit coupling makes to the gap is from HSE06 made self-consistent with it.", "Coordinates of k are in the reciprocal axes of the conventional cell."], "values": {"band_gap_eV": 1.94, "gap_type": "indirect", "valence_top_at": "near k = (0.22, 0, 0.23)", "conduction_bottom_at": "near k = (0.5, 0.39, 0)", "least_direct_gap_eV": 1.99, "least_direct_gap_at": "near k = (0.5, 0.39, 0)", "band_gap_with_spin_orbit_eV": 1.9, "least_direct_gap_with_spin_orbit_eV": 1.95}, "structure": {"cell": {"a": 9.331, "b": 4.037, "c": 8.149, "beta": 102.59}, "sites": [["Sn", "4e", 0.1607, 0.2479, 0.1648], ["N", "4e", 0.514, 0.0841, 0.0539], ["S", "4e", 0.1194, 0.7498, 0.4046]], "relaxed_in": "r²SCAN+rVV10", "starting_structure": "a calculated one from the Alexandria database"}, "ground_state": {"method": "r²SCAN+rVV10", "program": "dft", "energy_above_hull_meV_per_atom": 65, "band_gap_eV": 1.64, "band_gap_with_spin_orbit_eV": 1.59, "magnetic_order": "none"}, "run_times": {"this_property": ["HSE06 single point with band energies, 2 runs (12 atoms): 15 s (12 k-points, bands at 2 k-points) and 34 s (36 k-points, bands at 8 k-points) on 16 vCPUs (AMD EPYC).", "HSE06+SOC single point with band energies (12 atoms, 12 k-points, bands at 2 k-points): 2.0 min on 16 vCPUs (AMD EPYC).", "Together these used 46 vCPU-minutes."]}}